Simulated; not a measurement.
{"formula": "Hf2TiS6", "space_group": "C2/m", "property": "orbital make-up of the electronic states", "method": {"name": "r²SCAN+rVV10, with Löwdin's projections of the states", "program": "our DFT code", "known_error": "In our tests on 61 crystals, our DFT code and VASP agreed within 0.05 eV on a centre and 1 point on a share nine times in ten, but another choice of orbitals often changes a share by 10 to 60% of itself, and typically moves a centre by 0.1 eV, or by 0.3 for an early metal's d and 0.7 for a metal's p."}, "notes": ["Our DFT code projects the states on free atoms' orbitals, made orthogonal by Löwdin's method, and our own script averages over energy, so counts and shares are approximate.", "A shell's centre is the mean energy of the middle 80% of its filled states, over all its element's atoms, and its marks are the means around their 10% and 90% points. Its count includes its share of the bonds, so a formally empty shell has one too.", "Energies are from the valence-band top, and states are counted down to −17 eV. A shell may have gaps between its marks, so its centre is a mean and needn't be a level. Weight in a distant band can pull a mark far out, and the centre too.", "The shares of the highest filled and the lowest empty state are means over any states that are degenerate with them. Those within 0.3 eV can differ, since a flatter band nearby can outweigh that state.", "The rest of the states lies in shells that aren't named, such as most elements' outer s, or in no orbital, as between the atoms. Most metals' empty p shells aren't projected on, so their neighbours' counts and shares take in part of that weight.", "These states are calculated without spin–orbit coupling, which would split Hf 5d."], "caution": "The crystal's structure or ground state is in some doubt; see the notes after the results.", "values": {"filled_shells": {"Hf 5d": {"electrons_per_atom": 2.6, "centre_eV": null, "lower_mark_eV": null, "upper_mark_eV": -1.8}, "Ti 3d": {"electrons_per_atom": 2.6, "centre_eV": null, "lower_mark_eV": null, "upper_mark_eV": -1.6}, "S 3p": {"electrons_per_atom": 4.6, "centre_eV": -2.63, "lower_mark_eV": -4.4, "upper_mark_eV": -1.0}}, "shares_within_0.3_eV_of_the_valence_band_top_percent": {"S 3p": 95, "Hf 5d": 2, "Ti 3d": 1, "the rest": 2}, "shares_within_0.3_eV_of_the_conduction_band_bottom_percent": {"Ti 3d": 66, "S 3p": 16, "Hf 5d": 13, "the rest": 5}, "shares_of_the_highest_filled_state_percent": {"S 3p": 98, "the rest": 2}, "shares_of_the_lowest_empty_state_percent": {"Ti 3d": 72, "S 3p": 12, "Hf 5d": 10, "the rest": 5}}, "structure": {"cell": {"a": 13.21, "b": 3.564, "c": 8.495, "beta": 105.65}, "sites": [["Hf", "4i", 0.3342, 0, 0.6719], ["Ti", "2a", 0, 0, 0], ["S", "4i", 0.0262, 0, 0.2949], ["S", "4i", 0.306, 0, 0.3623], ["S", "4i", 0.3689, 0, 0.9778]], "relaxed_in": "r²SCAN+rVV10", "starting_structure": "a calculated one from the Alexandria database"}, "ground_state": {"method": "r²SCAN+rVV10", "program": "our DFT code", "energy_above_hull_meV_per_atom": 14, "magnetic_order": "none"}, "notes_on_the_results": {"notes": ["Part of Hf 5d lies far down, among the s bands, which pull its lower mark down to −12.0 eV, and can pull its centre too, which comes out at −4.07 eV, so neither is given as a value.", "Part of Ti 3d lies far down, among the s bands, which pull its lower mark down to −7.6 eV, and can pull its centre too, which comes out at −3.00 eV, so neither is given as a value.", "The remaining notes are on the crystal's structure and ground state.", "At its size, the gap in r²SCAN+rVV10 is typically 20 to 40% too narrow, by our tests, and can be under half the real one."]}, "run_times": {"this_property": ["Our DFT code, r²SCAN+rVV10 single point with density of states (9 atoms, 324 k-points, 1,792-point k-mesh for the density of states): 31 s on 16 vCPUs (AMD EPYC)."]}}